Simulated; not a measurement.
{"formula": "Tl2SeBr6", "space_group": "I4/m", "property": "orbital make-up of the electronic states", "method": {"name": "r²SCAN+rVV10, with Löwdin's projections of the states", "program": "our DFT code", "known_error": "In our tests on 61 crystals, our DFT code and VASP agreed within 0.05 eV on a centre and 1 point on a share nine times in ten, but another choice of orbitals often changes a share by 10 to 60% of itself, and typically moves a centre by 0.1 eV, or by 0.3 for an early metal's d and 0.7 for a metal's p."}, "notes": ["Our DFT code projects the states on free atoms' orbitals, made orthogonal by Löwdin's method, and our own script averages over energy, so counts and shares are approximate.", "A shell's centre is the mean energy of the middle 80% of its filled states, over all its element's atoms, and its marks are the means around their 10% and 90% points. Its count includes its share of the bonds, so a formally empty shell has one too.", "Energies are from the valence-band top, and states are counted down to −17 eV. A shell may have gaps between its marks, so its centre is a mean and needn't be a level. Weight in a distant band can pull a mark far out, and the centre too.", "The shares of the highest filled and the lowest empty state are means over any states that are degenerate with them. Those within 0.3 eV can differ, since a flatter band nearby can outweigh that state.", "The rest of the states lies in shells that aren't named, such as most elements' outer s, or in no orbital, as between the atoms.", "These states are calculated without spin–orbit coupling, which would split Br 4p, Se 4p and Tl 6p.", "The remaining notes are on the crystal's structure and ground state.", "Without spin–orbit coupling, the gap in r²SCAN+rVV10 of a halide of Tl or Pb is typically about 10% too narrow."], "structure": {"cell": {"a": 7.174, "c": 10.601}, "sites": [["Tl", "4d", 0, 0.5, 0.25], ["Se", "2a", 0, 0, 0], ["Br", "4e", 0, 0, 0.2436], ["Br", "8h", 0.2165, 0.2862, 0]], "relaxed_in": "r²SCAN+rVV10", "starting_structure": "a calculated one, made by putting other elements into a structure from the Materials Project or the Crystallography Open Database and relaxing it with the learned potential PET-OMat"}, "values": {"filled_shells": {"Tl 6s": {"electrons_per_atom": 2.0, "centre_eV": -3.29, "lower_mark_eV": -4.4, "upper_mark_eV": -0.6}, "Tl 6p": {"electrons_per_atom": 0.8, "centre_eV": null, "lower_mark_eV": null, "upper_mark_eV": -1.0}, "Se 4p": {"electrons_per_atom": 3.2, "centre_eV": null, "lower_mark_eV": null, "upper_mark_eV": -3.8}, "Br 4p": {"electrons_per_atom": 5.2, "centre_eV": -1.51, "lower_mark_eV": -4.2, "upper_mark_eV": -0.4}}, "shares_within_0.3_eV_of_the_valence_band_top_percent": {"Br 4p": 88, "Tl 6s": 6, "Tl 6p": 1, "the rest": 4}, "shares_within_0.3_eV_of_the_conduction_band_bottom_percent": {"Se 4p": 46, "Br 4p": 45, "Tl 6p": 1, "the rest": 7}, "shares_of_the_highest_filled_state_percent": {"Br 4p": 88, "Tl 6s": 11, "the rest": 1}, "shares_of_the_lowest_empty_state_percent": {"Se 4p": 48, "Br 4p": 43, "Tl 6p": 1, "the rest": 8}}, "ground_state": {"method": "r²SCAN+rVV10", "program": "our DFT code", "energy_above_hull_meV_per_atom": 0, "magnetic_order": "none"}, "notes_on_the_results": {"notes": ["Part of Tl 6p lies far down, among the s bands, which pull its lower mark down to −14.7 eV, and can pull its centre too, which comes out at −4.37 eV, so neither is given as a value.", "Part of Se 4p lies far down, among the s bands, which pull its lower mark down to −11.0 eV, and can pull its centre too, which comes out at −5.10 eV, so neither is given as a value."]}, "run_times": {"this_property": ["Our DFT code, r²SCAN+rVV10 single point with density of states (9 atoms, 5×5×5 k-mesh, 11×11×11 k-mesh for the density of states): 11 s on 16 vCPUs (AMD EPYC)."]}}